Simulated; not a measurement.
{"formula": "NaPbAuS2", "space_group": "P2/c", "property": "relaxed structure and formation energy", "method": {"name": "r²SCAN+rVV10", "program": "dft"}, "notes": ["A learned potential took the relaxation's first steps, and DFT finished it. No distortion of lower symmetry was looked for, except any that an order of spins or orbitals brings, so the crystal may be unstable against one.", "The values with spin–orbit coupling rest on a further run, with no atom moved. All the others leave it out. In our tests on four compounds of Pb, formation energies lay 0.12 eV per atom below measured enthalpies on average without the coupling, and 0.03 below with it.", "The hull is built from a list of measured and predicted phases of these elements, in the same method. Most of those were relaxed by a learned potential and then loosely by DFT, which in a few left the potential's cell as it was.", "In our tests the cohesive energies of 22 transition metals missed by 0.4 eV per atom on average, and a compound carries its elements' errors in proportion.", "Without spin–orbit coupling, which lowers free atoms of Tl, Pb, Bi and Po, the cohesive energy is too high.", "The formation energy is relative to bcc Na, fcc Pb, fcc Au and orthorhombic S₈.", "Our list of phases has no other structure of this formula, so none was compared.", "Without spin–orbit coupling, the gap in r²SCAN+rVV10 of a compound of Pb, Bi or Po can be far wider than the real one, as it is in PbTe and Bi₂Te₃.", "With spin–orbit coupling a gap in r²SCAN+rVV10 is usually too narrow, so it needn't be nearer the real one than the gap without."], "structure": {"cell": {"a": 6.952, "b": 4.768, "c": 7.522, "beta": 101.72}, "sites": [["Na", "2e", 0, 0.4901, 0.25], ["Pb", "2f", 0.5, 0.8426, 0.25], ["Au", "2a", 0, 0, 0], ["S", "4g", 0.2785, 0.2741, 0.0484]], "relaxed_in": "r²SCAN+rVV10", "before_relaxation": {"source": "a calculated one from the Alexandria database", "space_group": "P2/c", "cell": {"a": 7.024, "b": 4.9, "c": 7.68, "beta": 101.55}, "sites": [["Na", "2e", 0, 0.4898, 0.25], ["Pb", "2f", 0.5, 0.8524, 0.25], ["Au", "2a", 0, 0, 0], ["S", "4g", 0.2791, 0.2666, 0.0474]]}}, "values": {"formation_energy_eV_per_atom": -0.679, "energy_above_hull_meV_per_atom": 38, "cohesive_energy_eV_per_atom": 3.52, "band_gap_eV": 1.01, "gap_is_direct": false, "least_direct_gap_eV": 1.88, "density_g_per_cm3": 6.68, "volume_Å3_per_atom": 24.41, "magnetic_order": "none", "formation_energy_with_spin_orbit_eV_per_atom": -0.625, "band_gap_with_spin_orbit_eV": 0.79, "least_direct_gap_with_spin_orbit_eV": 1.63, "dimensions_of_bonding": 3, "is_polar": false, "nearest_neighbours_Å": {"Au–S": 2.3, "Pb–S": 2.82, "Na–S": 2.88}, "neighbours": {"Na": "4 S at 2.88 Å [NaS₄, with angles of 98, 134 and 138°]", "Pb": "6 S (2 at 2.82, 2 at 3.02 and 2 at 3.33 Å)", "Au": "2 S at 2.30 Å (180° apart)", "S": "1 Au at 2.30 Å, 3 Pb (1 at 2.82, 1 at 3.02 and 1 at 3.33 Å) and 2 Na at 2.88 Å"}, "shortest_distances_of_other_pairs_Å": {"Na–Au": 3.0, "Pb–Au": 3.68, "Au–Au": 3.76, "Na–Na": 3.76, "Na–Pb": 3.86}, "lowest_mixture_of_other_formulas": [{"formula": "NaAuS", "space_group": "Ccce", "share_of_atoms": 0.6, "formation_energy_eV_per_atom": -0.747, "structure_is_from": "the Materials Project"}, {"formula": "PbS", "space_group": "Fm-3m", "share_of_atoms": 0.4, "formation_energy_eV_per_atom": -0.671, "structure_is_from": "the Materials Project"}], "energy_above_that_mixture_meV_per_atom": 38}, "notes_on_the_results": {"notes": ["Through its 4 S, Na shares edges with 2 Na and 2 Pb, and corners with 8 Pb. Through its 6 S, Pb shares edges with 2 Na and 6 Pb, and corners with 8 Na. That count leaves out Au.", "No moments survive from a start with parallel spins.", "The band gap is indirect, from the zone-boundary point k = (0, 0.5, 0) to Γ. The least direct gap lies at Γ. Here k is in the reciprocal axes of the conventional cell."], "on_the_method": {"known_error": "On compounds with a large volume per atom in our tests, it missed measured formation enthalpies by 0.06 eV per atom and volumes by 1.7% on average. Its competing phases and elements may have used any of our builds. Put on one zero, their energies agreed within 0.13 meV per atom in nine of ten, but about one magnetic run in fifty ended in another state."}}, "run_times": {"relaxation_and_ground_state": ["The learned potential PET-MAD, first guess at the structure, which DFT may not use (10 atoms): 13 s on 4 vCPUs (AMD EPYC).", "r²SCAN+rVV10 single point, 3 runs (10 atoms): from 9 s (24 k-points) to 23 s (150 k-points) on 4 vCPUs (Intel Xeon), summing to 44 s.", "r²SCAN+rVV10 relaxation (10 atoms, 36 k-points, 8 steps): 12 s on 16 vCPUs (Intel Xeon).", "r²SCAN+rVV10 single point with band energies (10 atoms, 36 k-points, bands at 102 k-points): 8 s on 16 vCPUs (Intel Xeon).", "r²SCAN+rVV10 single point with band energies (10 atoms, 36 k-points, bands at 10 k-points): 13 s on 4 vCPUs (Intel Xeon).", "r²SCAN+rVV10+SOC single point with band energies, 2 runs (10 atoms, 24 k-points): 6 s (with a search for the band edges over many further k-points) and 8 s (bands at 14 k-points) on 16 vCPUs.", "Together these used 14 vCPU-minutes."]}}